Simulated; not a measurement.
{"formula": "TmCrO4", "space_group": "I4_122", "property": "band gap", "method": {"name": "HSE06, without phonons or spin–orbit coupling", "program": "our DFT code", "known_error": "In our tests on 44 magnetic insulators of 3d metals, HSE06 missed the measured gap, mostly an edge of absorption, by 0.7 eV on average, and was usually too wide."}, "notes": ["The least direct gap is taken within one spin.", "HSE06's band edges were sought on its k-mesh, at points where the ground state's bands lie at or near their edges, and where its own levels pointed to a narrower gap. So a place that symmetry doesn't fix is usually taken from those bands, and is only rough.", "Real 4f levels can lie within the gap, and absorb light below it.", "HSE06 can hold up moments and open a false gap in a compound that is really a metal, as many with one d electron or a mixed valence are.", "Coordinates of k are in the reciprocal axes of the conventional cell.", "The remaining notes are on the crystal's structure and ground state.", "Tm is calculated as trivalent, with its 4f electrons held in the core, so their moment and levels are left out. Its PAW file is pslibrary's, regenerated with an added f projector that was set by agreement with VASP.", "Tm's empty 4f level may really lie below the conduction band, and narrow the gap.", "r²SCAN+U can choose the wrong magnetic order, or give one to a crystal that really has none.", "With a U, an order of the d orbitals can distort a crystal far more than it really does."], "caution": "The crystal's structure or ground state is in some doubt; see the notes after the results.", "values": {"band_gap_eV": 1.93, "gap_type": "indirect", "valence_top_at": "near k = (0.5, 0.5, 0.43)", "conduction_bottom_at": "Γ", "least_direct_gap_eV": 2.33, "least_direct_gap_at": "near k = (0.22, 0.22, 0)", "sizes_of_the_largest_moments_within_atomic_spheres_μB": {"Cr": 0.79}}, "structure": {"cell": {"a": 7.012, "c": 6.173}, "sites": [["Tm", "4a", 0, 0, 0], ["Cr", "4b", 0, 0, 0.5], ["O", "16g", 0.0047, 0.1848, 0.3237]], "relaxed_in": "r²SCAN+U (U = 1 eV on Cr)", "starting_structure": "a measured one from the Crystallography Open Database"}, "ground_state": {"method": "r²SCAN+U", "program": "our DFT code", "energy_above_hull_meV_per_atom": 0, "band_gap_eV": 0.38, "magnetic_order_without_4f_moments": "ferromagnetic"}, "notes_on_the_results": {"notes": ["Both edges belong to the majority spin.", "The remaining notes are on the crystal's structure and ground state.", "The crystal's structure is within 0.1 Å of space group I4_1/amd.", "The crystal's relaxation began in space group I4_1/amd with 12 atoms in the primitive cell, and didn't keep that symmetry.", "Learned potentials relaxed some other structures of this formula and put them higher, and DFT didn't calculate them, so one may still be lower."]}, "run_times": {"this_property": ["Our DFT code, HSE06 single point with band energies (12 atoms, 45 k-points, bands at 8 k-points, spin-polarised): 2.6 min on 16 vCPUs (AMD EPYC)."]}}